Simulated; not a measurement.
{"material": "amorphous Ti₆₅P₁₈Al₁₇", "nominal_atomic_percent": {"Al": 17.0, "P": 18.0, "Ti": 65.0}, "how_its_cells_were_made": "The learned potential PET-MAD-S 1.6 cooled 6 melts of about 100 atoms (starting temperature 2000 to 2500 K) at 22 to 27 K/ps, with its pressure corrected to DFT's, to 45% of their starting temperature, and then to 300 K in a few ps. VASP, in r²SCAN at one k-point, without spin, then relaxed each glass's atoms and volume at 0 K. So fast a quench leaves more disorder than a real glass has, and the composition may really crystallise or unmix.", "cell": "Number 4 of 6. One cell's values scatter about the glass's.", "atoms_in_the_cell": {"Al": 17, "P": 19, "Ti": 66}, "structure": {"method": "A learned potential's quench, relaxed in r²SCAN by VASP.", "cubic_cell_side_angstrom": 11.77, "positions_angstrom": {"Al": [[6.09, 2.28, 6.8], [1.26, 6.95, 8.03], [8.8, 5.5, 9.62], [9.28, 2.84, 9.99], [5.65, 1.94, 0.93], [2.85, 2.49, 10.86], [10.06, 0.06, 3.42], [5.92, 4.31, 8.8], [7.94, 3.06, 1.79], [5.98, 8.75, 8.11], [1.4, 1.15, 0.64], [4.7, 8.97, 1.95], [7.08, 8.87, 11.68], [9.25, 10.41, 10.18], [0.19, 6.03, 5.76], [10.82, 7.07, 10.15], [8.27, 0.81, 8.49]], "P": [[1.79, 10.67, 6.92], [3.08, 4.73, 3.28], [10.65, 11.49, 8.41], [3.92, 4.59, 7.27], [1.28, 2.67, 8.63], [8.4, 5.51, 5.55], [3.97, 6.54, 10.77], [11.15, 1.75, 5.23], [2.87, 1.41, 4.31], [9.76, 8.29, 1.97], [11.55, 11.2, 1.48], [0.49, 5.18, 11.15], [6.34, 0.45, 4.86], [1.84, 10.07, 10.63], [5.3, 7.35, 6.02], [4.52, 0.12, 8.77], [1.47, 8.07, 1.56], [10.15, 8.93, 5.64], [10.95, 4.96, 3.03]], "Ti": [[3.0, 6.18, 5.57], [4.71, 4.22, 11.36], [5.97, 5.03, 5.87], [2.11, 10.8, 4.46], [0.9, 3.83, 1.53], [1.76, 0.32, 8.94], [3.63, 9.08, 6.19], [10.02, 2.75, 3.28], [0.86, 8.56, 5.77], [3.72, 2.41, 8.31], [2.74, 8.59, 3.65], [1.56, 1.47, 6.33], [11.23, 11.14, 5.93], [3.36, 9.69, 8.7], [0.74, 0.98, 3.22], [4.33, 8.97, 11.04], [3.2, 2.47, 2.07], [11.41, 11.69, 10.8], [4.87, 6.78, 3.61], [9.05, 10.51, 1.09], [1.12, 3.55, 4.34], [3.76, 0.04, 11.13], [6.37, 6.8, 10.17], [8.75, 10.0, 7.45], [3.95, 3.32, 5.18], [7.34, 3.19, 4.46], [10.3, 4.02, 5.61], [8.45, 8.15, 9.3], [10.82, 2.03, 7.73], [3.09, 6.14, 1.23], [8.35, 3.62, 7.48], [5.44, 4.3, 2.38], [4.48, 0.13, 3.02], [6.09, 1.81, 9.84], [10.03, 6.9, 7.31], [7.19, 6.39, 7.67], [11.38, 6.61, 1.2], [5.59, 9.75, 4.49], [7.39, 8.59, 2.63], [10.4, 1.63, 1.03], [0.09, 2.76, 10.73], [2.27, 10.41, 1.38], [5.89, 6.53, 0.95], [7.55, 0.6, 2.71], [8.64, 6.82, 0.27], [2.4, 4.81, 9.61], [8.69, 1.22, 5.7], [6.33, 11.21, 7.09], [0.05, 9.39, 8.85], [11.38, 9.13, 0.06], [7.68, 7.95, 5.52], [11.62, 9.43, 3.24], [1.24, 6.39, 3.41], [7.2, 4.27, 11.38], [8.14, 5.51, 2.91], [10.02, 4.38, 0.38], [6.53, 10.74, 9.86], [11.23, 4.57, 8.76], [1.7, 7.54, 10.74], [4.02, 0.24, 6.29], [4.11, 6.79, 8.28], [8.02, 0.99, 11.56], [10.05, 7.03, 4.15], [8.35, 10.37, 4.67], [1.56, 4.26, 6.91], [6.06, 11.05, 0.86]]}}, "density": {"method": "The volume that VASP's r²SCAN gave after the learned potential's quench.", "known_error": "Against 31 measured amorphous metals it was 3% high on average, and its root-mean-square error in a change was 9%.", "g_per_cm3": 4.28}, "resistivity": {"method": "Calculated by the Kubo–Greenwood formula, in r²SCAN without spin, by our plane-wave PAW DFT code, at 500 eV on a shifted 3×3×3 mesh. The formula's delta function is broadened to a half-width of 0.1 eV at 1/e of its height. The conductivity is averaged over the axes. The structure is VASP's relaxed one, with no thermal motion, so the temperature enters only by the Fermi function. Spin–orbit coupling, localisation beyond the cell, and a real sample's impurities, voids and surfaces are left out.", "known_error": "It narrowly missed our bar on 93 measured amorphous metals with under 40% of Mn, Fe and Co. It was about 10% low on average, and the root-mean-square error of the logarithm was 26% (32% among films), against 53% for one constant. By a split made afterwards, the 71 that are based on transition metals give 21% against 28%, with 83% of clearly different pairs in the right order, where our bar is 85%. All ten that measure over 300 µΩ cm came out at 0.4 to 0.7 of that. Only one of the 93 held nitrogen, and none was a boride or phosphide of an early transition metal.", "cautions": ["Some of these results are doubtful; see the notes after them."], "at_300_k_microohm_cm": 232.0, "at_other_broadenings_microohm_cm": {"0.05 eV": 239.0, "0.2 eV": 216.0, "0.4 eV": 201.0}, "notes_on_the_results": {"cautions": ["In this cell, the program found no broadening at which the conductivity is level at 300 K.", "The ten checked alloys that were calculated at over 200 µΩ cm came out at 0.5 to 1.4 of their measured values, and mostly too low."]}}, "density_of_states": {"method": "Our sums over the same levels, in r²SCAN without spin, by our plane-wave PAW DFT code, each broadened by exp(−x²/s²) with s = 0.15 eV, and counting both spins.", "known_error": "It wasn't checked against measurements. A measured Sommerfeld coefficient is larger than the bare one, by the electrons' coupling to vibrations and spins.", "at_the_fermi_level_per_ev_and_atom": 0.79}, "run_times": ["r²SCAN ground state and Kubo–Greenwood sums in our DFT code (102 atoms): 206 s on 16 vCPUs (AMD EPYC)."]}